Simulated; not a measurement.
{"formula": "SrCa8As6", "space_group": "R-3", "property": "refractive index and optical absorption", "method": {"name": "r²SCAN+rVV10 by independent particles, moved to HSE06's gap, without excitons, local fields, phonons or spin–orbit coupling", "program": "dft", "known_error": "In our tests on 54 crystals with direct gaps over 1.2 eV, it missed the refractive index measured below the gap by 3% on average, while Abbe numbers were about a quarter too high, and absorption near the edge was often only half the measured."}, "notes": ["The onsets share the error of HSE06's gap. In our tests on 150 semiconductors to which it gave 1 to 4 eV, HSE06 missed the measured gap by 0.3 eV on average, and was up to about 1 eV too narrow in ionic ones.", "Coordinates of k are in the reciprocal axes of the conventional cell.", "The remaining notes are on the crystal's structure and ground state.", "The gap in r²SCAN+rVV10 is typically 20 to 30% too narrow, by our tests."], "values": {"refractive_index_at_long_wavelengths": 2.65, "electronic_permittivity": 7.0, "refractive_index_at_589_nm": 3.05, "refractive_index_at_589_nm_by_polarisation": {"across c": 3.01, "along c": 3.13}, "birefringence_at_long_wavelengths": 0.059, "birefringence_at_589_nm": 0.12, "abbe_number": null, "onset_of_direct_absorption_at_1_per_μm_eV": 2.6, "onset_above_band_gap_eV": 0.55, "onset_of_direct_absorption_at_10_per_μm_eV": 2.75, "direct_absorption_at_589_nm_per_μm": 0, "efficiency_of_an_ideal_solar_cell_0.5_μm_thick_by_direct_absorption_percent": 9.6}, "structure": {"cell": {"a": 8.282, "c": 21.805}, "sites": [["Sr", "3a", 0, 0, 0], ["Ca", "6c", 0, 0, 0.333], ["Ca", "18f", 0.0006, 0.335, 0.7816], ["As", "18f", 0.0008, 0.3375, 0.9224]], "relaxed_in": "r²SCAN+rVV10", "starting_structure": "a calculated one from the Alexandria database"}, "ground_state": {"method": "r²SCAN+rVV10", "program": "dft", "energy_above_hull_meV_per_atom": 20, "magnetic_order": "none"}, "notes_on_the_results": {"notes": ["Every transition is moved up by 0.23 eV, which makes the least direct gap 2.25 eV, as in HSE06. The band gap in HSE06 is 2.05 eV, and without phonons nothing is absorbed between the two.", "The transition across r²SCAN+rVV10's least direct gap, at a point near k = (0, 0, 0.2), is weak: its Kane energy 2|p|²/m is 0.01 eV, as a mean over polarisations (0.00 across c and 0.04 along c). The first transition at that point whose mean Kane energy is 1 eV or more lies 0.28 eV higher.", "Direct absorption that is under 1 per μm, but can still matter in a thick piece, begins at the least direct gap of 2.25 eV.", "Some polarisation reaches 1 per μm at 2.43 eV, and at 2.67 eV all of them do, a spread of 0.24 eV. By axis, it is first reached at 2.67 eV across c and 2.43 eV along c.", "Up to 9 eV, the mean ε₂, smoothed, has peaks of 12 at 3.7 eV and 8.8 at 4.9 eV.", "The mean index rises by 0.5623 from 656 to 486 nm, for an Abbe number of 3.7, which doesn't count, since the crystal absorbs at or near those wavelengths.", "Sunlight (AM1.5G) offers 13.6 mA/cm² above the band gap of 2.05 eV, of which a film 500 nm thick on a mirror, with no reflection at its front, absorbs 6.1 by direct transitions. With only the radiative loss of a perfect absorber with that gap, a film's efficiency would be 9.6%."]}, "run_times": {"this_property": ["HSE06 single point with band energies (15 atoms, 3×3×3 k-mesh, bands at 5 k-points): 38 s on 16 vCPUs (AMD EPYC).", "r²SCAN+rVV10 single point with independent-particle optics, 2 runs (15 atoms, 50 k-points): 35 s (1 k-point for the optics, 73 empty bands) and 13 min (122 empty bands) on 4 vCPUs (AMD EPYC).", "Together these used 65 vCPU-minutes."]}}